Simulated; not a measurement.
{"formula": "Ba6Ag5Bi", "space_group": "Immm", "property": "relaxed structure and formation energy", "method": {"name": "r²SCAN", "program": "dft", "known_error": "On alloys and other crystals with few anions or none in our tests, it missed measured formation enthalpies by 0.05 eV per atom and volumes by 1.5% on average. Its competing phases and elements may have used any of our builds. Put on one zero, their energies agreed within 0.13 meV per atom in nine of ten, but about one magnetic run in fifty ended in another state."}, "notes": ["A learned potential took the relaxation's first steps, and DFT finished it. No distortion of lower symmetry was looked for, except any that an order of spins or orbitals brings, so the crystal may be unstable against one.", "The values with spin–orbit coupling rest on a further run, with no atom moved. All the others leave it out.", "The hull is built from a list of measured and predicted phases of these elements, in the same method. Most of those were relaxed by a learned potential and then loosely by DFT, which in a few left the potential's cell as it was.", "In our tests the cohesive energies of 22 transition metals missed by 0.4 eV per atom on average, and a compound carries its elements' errors in proportion.", "Without spin–orbit coupling, which lowers free atoms of Tl, Pb, Bi and Po, the cohesive energy is too high.", "The states at the Fermi level are averaged over about 0.1 eV.", "A label such as Ba1 counts that element's sites, in the structure's order.", "The formation energy is relative to bcc Ba, fcc Ag and rhombohedral Bi.", "Our list of phases has no other structure of this formula, so none was compared."], "structure": {"cell": {"a": 5.823, "b": 8.264, "c": 17.606}, "sites": [["Ba", "4g", 0, 0.2458, 0], ["Ba", "8l", 0, 0.2515, 0.3321], ["Ag", "2b", 0, 0.5, 0.5], ["Ag", "4i", 0, 0, 0.1676], ["Ag", "4j", 0.5, 0, 0.3296], ["Bi", "2c", 0.5, 0.5, 0]], "relaxed_in": "r²SCAN", "before_relaxation": {"source": "a calculated one from the Alexandria database", "space_group": "Immm", "cell": {"a": 5.885, "b": 8.34, "c": 17.771}, "sites": [["Ba", "4g", 0, 0.2472, 0], ["Ba", "8l", 0, 0.251, 0.3323], ["Ag", "2b", 0, 0.5, 0.5], ["Ag", "4i", 0, 0, 0.1679], ["Ag", "4j", 0.5, 0, 0.3307], ["Bi", "2c", 0.5, 0.5, 0]]}}, "values": {"formation_energy_eV_per_atom": -0.396, "energy_above_hull_meV_per_atom": 70, "cohesive_energy_eV_per_atom": 2.8, "band_gap_eV": 0.0, "states_at_fermi_level_per_eV_per_atom": 0.79, "unenhanced_sommerfeld_coefficient_mJ_per_K2_per_mol_of_atoms": 1.86, "density_g_per_cm3": 6.16, "volume_Å3_per_atom": 35.3, "magnetic_order": "none", "formation_energy_with_spin_orbit_eV_per_atom": -0.393, "band_gap_with_spin_orbit_eV": 0.0, "states_at_fermi_level_with_spin_orbit_per_eV_per_atom": 0.8, "dimensions_of_bonding": 3, "is_polar": false, "nearest_neighbours_Å": {"Ba–Ag": 3.51, "Ba–Bi": 3.59}, "neighbours": {"Ba1": "6 Ag (2 at 3.55, 2 at 3.58 and 2 at 3.66 Å), 2 Bi at 3.59 Å and 6 Ba (1 at 4.06, 4 at 4.15 and 1 at 4.20 Å)", "Ba2": "7 Ag at 3.51 to 3.60 Å, 1 Bi at 3.61 Å and 6 Ba at 4.10 to 4.16 Å", "Ag1": "8 Ba (4 at 3.55 and 4 at 3.60 Å)", "Ag2": "8 Ba (6 at 3.56 and 2 at 3.58 Å)", "Ag3": "8 Ba (2 at 3.51, 4 at 3.58 and 2 at 3.66 Å)", "Bi": "8 Ba (4 at 3.59 and 4 at 3.61 Å)"}, "lowest_mixture_of_other_formulas": [{"formula": "BaAg", "space_group": "Pnma", "share_of_atoms": 0.611, "formation_energy_eV_per_atom": -0.267, "structure_is_from": "the Materials Project"}, {"formula": "Ba5Bi3", "space_group": "P6_3/mcm", "share_of_atoms": 0.222, "formation_energy_eV_per_atom": -1.145, "structure_is_from": "the Materials Project"}, {"formula": "BaAg2", "space_group": "P6/mmm", "share_of_atoms": 0.167, "formation_energy_eV_per_atom": -0.291, "structure_is_from": "the Materials Project"}], "energy_above_that_mixture_meV_per_atom": 70}, "notes_on_the_results": {"notes": ["The BaAg₂ in the mixture lies 7 meV per atom below a measured form, which is in space group Imma (COD 2009180).", "No lower state came from starting with parallel or opposed spins."]}, "run_times": {"relaxation_and_ground_state": ["The learned potential PET-MAD, first guess at the structure, which DFT may not use (12 atoms): 10 s on 4 vCPUs (Intel Xeon).", "r²SCAN single point, 9 runs (12 atoms): from 24 s (24 k-points, spin-polarised) to 83 s (72 k-points, spin-polarised, light settings) on 4 vCPUs (AMD EPYC), summing to 6.4 min.", "r²SCAN single point (24 atoms, 36 k-points, spin-polarised, light settings): 13 s on 16 vCPUs (AMD EPYC).", "r²SCAN relaxation, 3 runs (12 atoms): from 12 s (120 k-points, 2 steps) to 17 s (192 k-points, 3 steps) on 16 vCPUs (AMD EPYC), summing to 46 s.", "r²SCAN single point with band energies (12 atoms, 120 k-points, bands at 108 k-points): 21 s on 16 vCPUs (AMD EPYC).", "r²SCAN single point with density of states (12 atoms, 48 k-points, 384-point k-mesh for the density of states): 15 s on 16 vCPUs (AMD EPYC).", "r²SCAN+SOC single point with density of states (12 atoms, 48 k-points, 384-point k-mesh for the density of states): 54 s on 16 vCPUs (Intel Xeon).", "Together these used 66 vCPU-minutes."]}}